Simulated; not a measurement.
{"material": "amorphous Si₃₈B₃₇H₂₅ at 2.259 g/cm³", "nominal_atomic_percent": {"B": 37.0, "H": 25.0, "Si": 38.0}, "how_its_cells_were_made": "Learned potentials (NEPs) cooled 6 melts of about 120 atoms (starting temperature 2100 to 2300 K) at 4.7 to 19 K/ps, at the stated density. Of several coolings of each, the amorphous one of lowest energy was annealed by the learned potential PET-MAD. The amorphous ones were 6 from NEP89. VASP, in r²SCAN+rVV10 without spin, then relaxed each glass's atoms at 0 K. Springs hindered gas molecules from forming while it was hot. The density is an input. So fast a quench leaves far more dangling bonds than a real film has, and the composition may really crystallise or unmix.", "cell": "Number 3 of 6. One cell's values scatter about the glass's.", "atoms_in_the_cell": {"B": 44, "H": 30, "Si": 45}, "structure": {"method": "A learned potential's quench, last relaxed in r²SCAN+rVV10 by our DFT code.", "cubic_cell_side_angstrom": 10.916, "positions_angstrom": {"B": [[5.51, 10.36, 1.54], [0.84, 7.14, 5.24], [10.16, 9.52, 9.69], [8.3, 7.5, 0.24], [6.05, 1.81, 10.77], [2.09, 6.24, 4.42], [10.88, 1.52, 10.8], [7.64, 7.5, 3.06], [1.07, 2.9, 10.77], [4.03, 9.84, 0.81], [5.81, 1.11, 1.43], [1.34, 5.02, 3.41], [0.16, 4.28, 0.36], [6.55, 0.06, 0.04], [7.66, 6.61, 1.57], [9.29, 2.05, 0.35], [4.61, 1.72, 9.74], [6.11, 0.87, 9.35], [10.2, 6.49, 4.8], [0.6, 6.58, 3.61], [10.5, 5.18, 3.65], [8.73, 3.23, 10.03], [0.48, 4.01, 9.58], [9.96, 3.36, 8.83], [10.14, 4.84, 5.33], [5.59, 9.44, 0.11], [0.46, 3.92, 4.48], [6.16, 7.21, 2.25], [2.02, 4.53, 4.95], [9.41, 3.74, 0.61], [9.62, 1.79, 9.57], [5.9, 10.1, 9.5], [3.54, 0.42, 10.63], [4.5, 1.9, 0.54], [4.11, 0.55, 1.54], [10.74, 2.73, 1.11], [9.85, 4.58, 10.11], [8.97, 7.65, 1.88], [1.71, 5.89, 6.06], [0.74, 4.44, 6.15], [0.36, 2.27, 9.27], [4.55, 0.16, 9.03], [4.27, 9.74, 10.01], [10.92, 6.03, 6.32]], "H": [[4.23, 3.11, 0.9], [0.4, 0.48, 0.26], [3.7, 8.63, 9.83], [2.14, 2.46, 1.88], [9.08, 0.94, 8.94], [6.51, 9.39, 8.77], [2.37, 0.56, 10.46], [9.65, 3.61, 7.72], [0.63, 5.18, 0.96], [10.08, 0.85, 2.71], [9.71, 4.98, 2.81], [7.75, 10.8, 0.11], [7.64, 3.47, 9.66], [1.85, 4.66, 2.4], [0.82, 3.69, 7.05], [6.85, 1.24, 8.49], [6.35, 3.13, 7.78], [10.4, 6.38, 7.35], [1.07, 8.29, 5.48], [2.47, 6.33, 6.85], [10.8, 10.5, 9.44], [0.06, 2.55, 2.25], [6.68, 2.79, 10.83], [8.55, 1.41, 1.02], [8.94, 4.1, 1.69], [1.2, 4.73, 8.96], [4.18, 0.12, 7.9], [2.24, 2.83, 0.04], [3.09, 6.86, 4.22], [0.32, 2.79, 4.18]], "Si": [[7.59, 7.77, 7.08], [9.3, 6.41, 9.84], [3.11, 10.67, 5.52], [3.82, 5.06, 8.27], [2.21, 6.63, 8.99], [0.0, 7.54, 2.02], [6.88, 4.34, 7.11], [3.7, 2.69, 8.24], [5.32, 7.96, 6.71], [7.93, 0.11, 6.55], [4.95, 4.81, 4.17], [1.62, 7.17, 0.3], [4.45, 6.28, 2.44], [1.46, 0.32, 4.03], [9.17, 9.66, 5.02], [6.04, 0.55, 5.29], [7.53, 5.96, 8.5], [8.43, 3.91, 5.52], [0.08, 7.73, 9.04], [5.54, 5.89, 9.71], [4.25, 1.78, 6.15], [8.91, 0.87, 3.62], [8.42, 9.5, 2.73], [2.9, 1.62, 2.82], [4.97, 9.41, 4.95], [3.45, 3.17, 4.53], [3.1, 8.27, 1.72], [0.44, 1.13, 5.98], [7.03, 3.82, 3.72], [8.95, 9.51, 8.01], [1.24, 9.44, 2.58], [0.72, 9.35, 0.25], [6.27, 7.61, 0.27], [9.21, 1.8, 5.75], [5.06, 5.64, 6.35], [8.9, 9.36, 0.41], [5.26, 4.73, 0.77], [2.03, 10.09, 7.52], [8.45, 7.43, 4.88], [1.65, 1.5, 7.96], [3.51, 8.43, 8.23], [7.43, 4.69, 1.67], [6.72, 1.58, 3.18], [10.83, 9.81, 6.64], [6.07, 9.08, 2.95]]}}, "density": {"method": "It's an input.", "g_per_cm3": 2.26}, "pressure": {"method": "The static pressure at that density, in r²SCAN+rVV10 by our DFT code.", "known_error": "It was within 1.5 GPa of VASP's in 19 films. It depends on the quench, and isn't a prediction of a deposited film's stress.", "gpa": 7.2}, "thermal_conductivity": {"method": "Calculated by the harmonic theory of Allen and Feldman, in r²SCAN+rVV10 without spin, by our plane-wave PAW DFT code. That relaxed the cell's atoms again at its volume, to 0.003 eV/Å, and found its force constants by perturbation theory, at 500 eV and the k-point (¼, ¼, ¼). They were interpolated to 4×4×4 wavevectors, with the long-ranged forces of the Born charges. A mode's diffusivity sums its couplings to the others by the heat flux, and we gave that sum's delta function a Gaussian's standard deviation of 1.6 meV, which is four spacings of the lower half of the modes. The modes have Bose–Einstein statistics, and the structure is frozen at every temperature. Anharmonicity, the long free paths of sound waves, any electrons' heat and a film's interfaces are left out.", "known_error": "It failed its check, and can read far too low. For 17 films of silicon nitride, silicon and carbon at room temperature, it gave a median 0.7 of the measured value, and 0.4 to 1.0 for eight in ten. It told them apart no better than one constant does. Hydrogenated silicon came out at a third of the measured value, and a bulk diamond-like carbon at under a tenth. Three carbon films read 0.8 to 1.5 at room temperature, and 0.4 to 0.9 at 100 K.", "cautions": ["Some of these results are doubtful; see the notes after them."], "at_300_k_w_per_m_k": 0.594, "along_x_y_and_z_at_300_k_w_per_m_k": [0.598, 0.561, 0.623], "by_temperature_w_per_m_k": {"100 K": 0.347, "150 K": 0.454, "200 K": 0.52, "250 K": 0.563, "300 K": 0.594, "400 K": 0.632, "500 K": 0.653, "600 K": 0.667}, "notes_on_the_results": {"cautions": ["In this cell, halving or doubling the Gaussian changes the value at 100 K by 11%."]}}, "dielectric_response": {"method": "Perturbation theory in r²SCAN+rVV10 by our DFT code, on a shifted 2×2×2 mesh, with the ions' part from the harmonic modes at Γ. One soft mode can dominate that part in a cell.", "known_error": "These weren't checked against measurements, and defect levels in a quenched cell's gap can inflate them. In 16 cells the electronic constant was a median 7% above that of a method in VASP, and the static one 11%.", "electronic_dielectric_constant": 14.7, "static_dielectric_constant": 19.6, "mean_born_charges_e": {"B": -0.29, "H": -0.46, "Si": 0.59}}, "run_times": ["r²SCAN+rVV10 relaxation, perturbation theory with a field and Allen–Feldman sums in our DFT code (119 atoms): 689 s on 16 vCPUs (AMD EPYC)."]}